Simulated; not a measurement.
{"formula": "FrVO(PO4)", "space_group": "P2_12_12_1", "property": "relaxed structure and formation energy", "method": {"name": "r²SCAN+U (U = 1 eV on V)", "program": "dft", "known_error": "On oxides and halides with a U in our tests, it missed measured formation enthalpies by 0.03 eV per atom and volumes by 1% on average."}, "notes": ["DFT took every step of the relaxation. No distortion of lower symmetry was looked for, except any that an order of spins or orbitals brings, so the crystal may be unstable against one.", "The values with spin–orbit coupling rest on a further run, with no atom moved and the spins started along c. All the others leave it out.", "The hull is built from a list of measured and predicted phases of these elements, in the same method. Most of those were relaxed by a learned potential and then loosely by DFT, which in a few left the potential's cell as it was.", "The energies of the metals with a U, and of O₂, F₂ and Cl₂, each have a shift that is fitted to measured formation enthalpies.", "A label such as O1 counts that element's sites, in the structure's order.", "Our list of phases has no other structure of this formula, so none was compared.", "Nearly all the compounds of Fr from which the hull is built are copies of like elements' compounds, so a missing competing phase is likelier than usual.", "Francium has no stable isotope, so this crystal is radioactive.", "In our tests on six oxides and oxyhalides of Ti or V with one d electron, the gap in r²SCAN with a U was 0.1 to 0.7 eV too narrow in three, but about 0.8 too wide in the three whose measured gaps are only 0.1 to 0.2 eV.", "r²SCAN+U can choose the wrong magnetic order, or give one to a crystal that really has none.", "A U can give moments to a compound with one d electron that really has none, as it does the metal SrVO₃, and VO₂, whose ions really pair."], "caution": "Some of these results are doubtful; see the notes after them.", "structure": {"cell": {"a": 7.556, "b": 7.768, "c": 9.785}, "sites": [["Fr", "4a", 0.1337, 0.1347, 0.332], ["V", "4a", 0.1124, 0.5716, 0.5435], ["P", "4a", 0.1574, 0.3689, 0.8499], ["O", "4a", 0.0094, 0.7578, 0.6546], ["O", "4a", 0.044, 0.9593, 0.0215], ["O", "4a", 0.1572, 0.5045, 0.9673], ["O", "4a", 0.177, 0.737, 0.3948], ["O", "4a", 0.1878, 0.4546, 0.7119]], "relaxed_in": "r²SCAN+U (U = 1 eV on V)", "before_relaxation": {"source": "a guess, made by putting other elements into another crystal's structure, with its cell estimated from like compounds, by learned potentials and a fit to DFT's volumes", "space_group": "P2_12_12_1", "cell": {"a": 7.519, "b": 7.765, "c": 9.825}, "sites": [["Fr", "4a", 0.1306, 0.1351, 0.341], ["V", "4a", 0.1089, 0.5723, 0.5426], ["P", "4a", 0.1552, 0.3712, 0.8505], ["O", "4a", 0.0129, 0.7622, 0.6518], ["O", "4a", 0.052, 0.9598, 0.022], ["O", "4a", 0.158, 0.503, 0.9703], ["O", "4a", 0.1762, 0.7337, 0.3905], ["O", "4a", 0.1798, 0.4599, 0.7143]]}}, "values": {"formation_energy_eV_per_atom": -2.54, "energy_above_hull_meV_per_atom": 0, "band_gap_eV": 2.67, "gap_is_direct": true, "least_direct_gap_eV": 2.67, "density_g_per_cm3": 4.45, "volume_Å3_per_atom": 17.95, "magnetic_order": "ferromagnetic", "kind_of_order_is_decided_in_this_method": false, "net_moment_μB_per_formula_unit": 1.0, "formation_energy_with_spin_orbit_eV_per_atom": -2.54, "band_gap_with_spin_orbit_eV": 2.66, "dimensions_of_bonding": 3, "is_polar": false, "nearest_neighbours_Å": {"P–O": 1.52, "V–O": 1.6, "Fr–O": 3.12}, "neighbours": {"Fr": "10 O at 3.12 to 3.66 Å [2 more O at 4.17 to 4.27 Å]", "V": "5 O (1 at 1.60 and 4 at 1.97 to 2.00 Å) [VO₅ square pyramid]", "P": "4 O (1 at 1.52, 1 at 1.53 and 2 at 1.56 Å)", "O1": "1 P at 1.53 Å, 1 V at 1.97 Å (P–O–V 136°) and 1 Fr at 3.31 Å", "O2": "1 V at 1.60 Å and 3 Fr (1 at 3.15, 1 at 3.20 and 1 at 3.40 Å)", "O3, O4 and O5": "1 P at 1.52 to 1.56 Å, 1 V at 1.97 to 2.00 Å (P–O–V 94 to 154°) and 2 Fr at 3.12 to 3.66 Å"}, "shortest_distances_of_other_pairs_Å": {"Fr–V": 3.98, "Fr–P": 4.02}, "lowest_mixture_of_other_formulas": [{"formula": "Fr2VO(P2O7)", "space_group": "Pnma", "share_of_atoms": 0.406, "formation_energy_eV_per_atom": -2.545, "structure_is_by_analogy": true}, {"formula": "FrVP2O7", "space_group": "P2_1/c", "share_of_atoms": 0.344, "formation_energy_eV_per_atom": -2.579, "structure_is_by_analogy": true}, {"formula": "FrV2O5", "space_group": "P2_1/c", "share_of_atoms": 0.25, "formation_energy_eV_per_atom": -2.451, "structure_is_by_analogy": true}], "energy_above_that_mixture_meV_per_atom": -7}, "notes_on_the_results": {"notes": ["The lowest orders that were compared lie within 1 meV per magnetic atom of each other, so in this method the crystal would order only below about 10 K, if at all, unless other pairs of spins couple more strongly.", "Through its 5 O, V shares an edge with 1 P, and corners with 2 P. Through its 4 O, P shares an edge with 1 V, and corners with 2 V. That count leaves out Fr.", "The formation energy is relative to bcc Fr (a calculated form, as the solid has never been made), V's fitted energy, black P (measured enthalpies usually start from red P or else from white P, which lies higher) and O₂'s fitted energy.", "The relaxed crystal is itself among the listed phases, one built by analogy with a form of CsVPO₅.", "The magnetic order is undecided, since the lowest states are too close to rank with confidence.", "The gap depends on the order: in r²SCAN+U and on the same k-points, another state, with opposed spins and no net moment, has a gap that is 0.08 eV wider.", "Occupations of the d shells' natural orbitals, out of 1 for each spin, with U = 1 eV on V: V, majority 0.99, 0.37, 0.30, 0.29, 0.23 and minority 0.31, 0.24, 0.23, 0.22, 0.07.", "The electrons with a U may settle in several states, and this is the lowest that a search found in this cell.", "The band gap is direct, at Γ. Both edges of the gap belong to the majority spin. The valence bands are as high at a point near k = (0.08, 0, 0.33), to within 0.01 eV. Here k is in the reciprocal axes of the conventional cell."]}, "run_times": {"relaxation_and_ground_state": ["r²SCAN+U single point, 18 runs (spin-polarised): from 42 s (32 atoms, 3×3×3 k-mesh, light settings) to 4.9 min (32 atoms, 72 k-points) on 16 vCPUs (Intel Xeon), summing to 31 min.", "r²SCAN+U single point, 3 runs (32 atoms, light settings): from 39 s (8 k-points, spin-polarised) to 90 s (3×3×3 k-mesh) on 4 vCPUs (Intel Xeon), summing to 3.4 min.", "r²SCAN+U search for the lowest filling of the orbitals, 2 runs (32 atoms, 4 k-points, spin-polarised, light settings): 41 s to 1.8 min each on 4 vCPUs (Intel Xeon).", "r²SCAN+U relaxation (32 atoms, 3×3×3 k-mesh, spin-polarised, 12 steps): 9.3 min on 16 vCPUs (Intel Xeon).", "r²SCAN+U single point with band energies, 3 runs (32 atoms, spin-polarised): from 80 s (18 k-points, bands at 14 k-points) to 4.2 min (72 k-points, bands at 43 k-points) on 16 vCPUs (Intel Xeon), summing to 7.8 min.", "r²SCAN+U+SOC single point with band energies (32 atoms, 18 k-points, bands at 14 k-points): 13 min on 16 vCPUs (Intel Xeon).", "Together these used 16 vCPU-hours."]}}